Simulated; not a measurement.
{"formula": "Sn3N4", "space_group": "Fd-3m", "property": "point defect", "of": {"defect": "interstitial H"}, "method": {"name": "r²SCAN supercell at one k-point, searched from several starting structures in PBEsol, corrected for its size, and set against HSE06's band edges", "program": "VASP 6.6.1, with our DFT code for the band edges and the permittivity, and pydefect 0.10.1 for the correction", "known_error": "Hydrogen's levels were 0.07 eV from measured ones on average in eight semiconductors; formation energies were 0.5 eV off for Schottky and Frenkel pairs, nearly all in halides, and a like calculation of neutral oxygen vacancies was 0.8 eV off."}, "notes": ["Charges from +1 to −1 were calculated, in a supercell of 84 atoms whose images lie 11.1 Å apart. There, at one mean-value k-point, away from Γ, VASP relaxed eleven defect structures with PBEsol, and then, with r²SCAN, the best at each charge that the defect held. A relaxation stops, often at its first step in the second functional, once it is predicted to gain under 4 meV more in the first or 8 meV in the second, and that gain is counted. One that runs out of steps may have up to 50 meV left. The size correction (after Kumagai and Oba) uses a static permittivity of 15.4.", "Only its likeliest places were calculated, so a lower one may have been missed. Only the nearest neighbours are listed, so longer bonds may be left out."], "caution": "Some of these results are doubtful; see the notes after them.", "structure": {"origin_choice": 2, "cell": {"a": 9.037}, "sites": [["Sn", "8a", 0.125, 0.125, 0.125], ["Sn", "16d", 0.5, 0.5, 0.5], ["N", "32e", 0.259, 0.259, 0.259]], "relaxed_in": "r²SCAN", "starting_structure": "a calculated one from the Materials Project"}, "values": {"host_band_gap_eV": 1.64, "stable_charges": [1, 0], "transition_levels": [{"charges": "+1/0", "above_valence_band_eV": 1.63, "below_conduction_band_eV": 0.01, "kind": "shallow donor"}], "formation_energy_with_fermi_level_at_valence_band_top_eV": {"+1": -0.5, "0": 1.13}, "formation_energy_with_fermi_level_in_mid_gap_eV": 0.32, "growth_for_these_energies": {"favours_the_defect": "most", "chemical_potentials_from_elements_at_0_K_eV": {"H": -0.71}, "in_equilibrium_with": ["H₂ gas at 1000 K and 1 bar"]}}, "ground_state": {"method": "r²SCAN", "program": "our DFT code", "energy_above_hull_meV_per_atom": 89, "magnetic_order": "none"}, "notes_on_the_results": {"notes": ["Aligned by the mean electrostatic potential, HSE06's valence-band top lies 0.55 eV below r²SCAN's, and its conduction-band bottom 0.13 eV above r²SCAN's, whose gap is 0.96 eV with the supercell's settings. These values leave out spin–orbit coupling, which hardly changes the ground state's gap. Unless it is said below, a deep level stays put while those edges move, so its depth changes by that edge's shift.", "The level (+1/0) is shallow: no deeper state of its electron was found by a search that began in PBEsol, and a hydrogen-like model with a calculated band mass of 0.13 free-electron masses binds it by under 0.01 eV.", "At a charge of +1, it has 1 N at 1.03 Å.", "With the Fermi level at the valence-band top, the formation energy is 4.47 eV at a charge of −1. By these runs that charge is never stable, and in a larger cell the defect may not keep it.", "H₂ is taken as no richer than at 1000 K and 1 bar, and all else is at 0 K. With the Fermi level less than 0.50 eV above the valence-band top its energy is below zero, so it would form until it had pushed the Fermi level back.", "The remaining notes are on the crystal's structure and ground state.", "At its size, the gap in r²SCAN is typically 20 to 40% too narrow, by our tests, and can be under half the real one."]}, "run_times": {"this_property": ["Our DFT code, HSE06 single point with band energies (14 atoms, 5×5×5 k-mesh, bands at 1 k-point): 50 s on 16 vCPUs (AMD EPYC).", "Our DFT code, r²SCAN single point with band energies (14 atoms, 5×5×5 k-mesh, bands at 4 k-points): 6 s on 4 vCPUs (AMD EPYC).", "Our DFT code, r²SCAN DFPT Γ-point phonons, permittivity and Born charges with their ground state (14 atoms, 5×5×5 k-mesh, 7×7×7 k-mesh for the density and further k-points of its own for the field's response): 85 s on 4 vCPUs (AMD EPYC 9R45).", "pydefect, finite-size charge corrections, 11 runs: 2 to 4 s each on 4 vCPUs (Intel Xeon), summing to 30 s.", "Its runs, timed or not, include those on the perfect crystal, and any on an element, but not those behind its hull of competing phases."]}}